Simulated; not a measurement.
{"formula": "Tb2RuB6", "space_group": "Pbam", "property": "vacancy", "of": {"defect": "Ru vacancy", "charge": 0}, "method": {"name": "r²SCAN supercell, relaxed in a fixed cell", "program": "our DFT code", "known_error": "In 25 pure metals the vacancy's energy was 0.3 eV from the measured one on average and up to 1.1 eV off; no alloy or metallic compound was checked, and of magnetic compounds only two oxides, whose O vacancies were 0.3 and 0.9 eV too high."}, "notes": ["It is in a supercell of 108 atoms that repeats every 9.9 Å.", "The 4f electrons of Tb are held in the core, so their moments are left out, and their number can't change beside a vacancy.", "In the compound the chemical potential of Ru is at most its element's, and wherever it is lower, the vacancy costs less by as much.", "The remaining notes are on the crystal's structure and ground state.", "Tb is calculated as trivalent, with its 4f electrons held in the core, so their moment and levels are left out. Its PAW file is pslibrary's, regenerated with an added f projector that was set by agreement with VASP."], "values": {"formation_energy_with_its_atom_put_in_its_element_eV": 3.44, "the_same_with_no_atom_moved_eV": 3.82, "element_as": "hcp Ru (space group P6_3/mmc)", "change_of_net_moment_without_4f_moments_muB": 0.0}, "structure": {"cell": {"a": 9.169, "b": 11.527, "c": 3.676}, "sites": [["Tb", "4g", 0.056, 0.1272, 0], ["Tb", "4g", 0.1766, 0.4138, 0], ["Ru", "4g", 0.1379, 0.6786, 0], ["B", "4h", 0.0152, 0.2871, 0.5], ["B", "4h", 0.054, 0.5677, 0.5], ["B", "4h", 0.1129, 0.9687, 0.5], ["B", "4h", 0.1327, 0.814, 0.5], ["B", "4h", 0.2099, 0.2328, 0.5], ["B", "4h", 0.2468, 0.5802, 0.5]], "relaxed_in": "r²SCAN", "starting_structure": "a calculated one from the Materials Project"}, "ground_state": {"method": "r²SCAN", "program": "our DFT code", "energy_above_hull_meV_per_atom": 0, "magnetic_order_without_4f_moments": "none"}, "notes_on_the_results": {"notes": ["Relaxing moves the nearest atoms: 10 B by 0.05 Å outwards on average.", "A learned potential (PET-OMat) gave DFT its first guess, and found no other low minimum by pushing the atoms around this vacancy."]}, "run_times": {"this_property": ["The learned potential PET-OMat, relaxations of a supercell with a vacancy (107 atoms, 1 defect position): 44 s on 16 vCPUs (AMD EPYC).", "Our DFT code, r²SCAN relaxation in a fixed cell, 2 runs (16 k-points, 5 steps): 2.0 min (107 atoms) and 2.7 min (108 atoms) on 16 vCPUs (Intel Xeon).", "Our DFT code, r²SCAN single point, 5 runs: from 53 s (36 atoms, 360 k-points) to 8.7 min (107 atoms, 120 k-points) on 16 vCPUs (Intel Xeon), summing to 15 min.", "Our DFT code, r²SCAN single point (36 atoms, 48 k-points): 33 s on 4 vCPUs (Intel Xeon).", "Together these used 5.5 vCPU-hours.", "Its runs, timed or not, include those on the perfect crystal, but not any shared ones behind its element's energy."]}}